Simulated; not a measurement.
{"property": "core-level binding energies and their shifts (XPS)", "surface": "bare Ru(0001)", "species": "What this step leaves on the surface.", "step": "Dissociative adsorption, on bare Ru(0001): Ta(NMe₂)₅ dissociates at its bond to NMe₂", "equation": "Ta(NMe₂)₅ → Ta(NMe₂)₄* + NMe₂*", "notation": "A star marks what is bound to the surface. NMe₂ is dimethylamido.", "molecules": ["Ta(NMe₂)₅, pentakis(dimethylamido)tantalum (PDMAT)"], "structure_from": "r²SCAN+rVV10 in our DFT code relaxed it, after a search with a learned potential. In that functional the step's energy is -3.79 eV, where a negative one is downhill. That doesn't show that the step occurs, and the product may have lower forms.", "series": ["Core levels after a step on several surfaces: Ta(NMe₂)₅ dissociates at its bond to NMe₂, changing the surface", "Core levels after a step on bare Ru(0001): TaL₅ dissociates at its bond to L, changing the ligand L"], "slab": "The slab was cut from the bulk crystal, with 4 atomic layers. The lowest 2 are held at the bulk's places. Here its cell has 64 Ru, Ta, 10 C, 5 N and 30 H in all, on 1.01 nm², which makes 0.99 of the added species per nm².", "definition": "A binding energy is the energy that takes one electron out of that atom's core shell, with the other electrons relaxed and the nuclei held, as in the main line of an X-ray photoelectron spectrum (XPS). It counts from the Fermi level. For a shift from a gas, the clean face's work function is added. A shift is this line less the other, so that a positive one is a higher binding energy. Its initial-state part is the change in the depth of the shell's Kohn–Sham level without a hole, and its final-state part is the rest, which is negative where the hole is better screened. Satellites, multiplets and vibrations are left out.", "method": "Plane-wave PAW DFT in VASP 6.6.1, in r²SCAN, RPBE and PBEsol, all on that one structure, with a cutoff of 450 eV, real-space projectors, Gaussian smearing of 0.15 eV, a shifted 3×3 mesh, and the Coulomb kernel cut off across the vacuum. The PAW files are Ru, Ta_pv, C, N_GW and H. Each energy is the difference of two self-consistent total energies, with and without the hole (ΔSCF). The hole is spherical and has no spin, and the rest of the core is frozen. The runs have no spin. The electron goes to the Fermi level. Our own classical correction, for a charge and its mirror image with the calculated dipole, takes out the repulsion of the hole's periodic images. Charges are Bader's, from critic2, and count the hole's own. They're only a rough guide to a shift, since a hole makes its atom's basin swell, and the border between two atoms of one element moves easily. So a species' gain of Bader electrons overstates what the hole draws from the slab, most of all where its atom is bonded to the surface. A bond here is a distance within about 0.4 Å of the sum of two covalent radii.", "scale": "The calculation gives only differences, so each functional is made to match one measured line of each element, which no shift depends on: Ta 4f7/2 at 21.6 eV from the Fermi level in tantalum (as given by the X-Ray Data Booklet); N 1s at 405.52 eV in NH3 gas (as given by Jana and Herbert, 2023); C 1s at 290.84 eV in CH4 gas (as given by Wang and Chong, 2025); Ru 3d5/2 at 280 eV from the Fermi level in ruthenium (as given by the X-Ray Data Booklet).", "known_errors": "Our lab check was on faces of metals, clean and with atoms or small molecules. r²SCAN missed 19 measured shifts of the substrate's own top atoms by 0.07 eV on average, or 20% of their mean size (RPBE by 0.06 eV and PBEsol by 0.06 eV), and by 0.1 at most, and had the right sign in 15 of the 15 of 0.2 eV or more. It missed 34 binding energies by 0.20 eV on average, or 0.05% (RPBE by 0.26 eV and PBEsol by 0.27 eV), and by 0.7 at most. In a change of those from one species or surface to another it missed by 0.29 eV, or 23% of the changes' mean size. That met our own marks. It had no case like this one, with such a species on this sort of substrate, so these values' errors may be larger. A transition metal's own line in a compound is less sure: r²SCAN missed 6 measured shifts of Ti, Cr, Fe and Co between gases by 0.45 eV on average, or 18% (HSE06 by 0.30 eV). The scale of Ta is set in a metallic crystal, and carries over to other materials less well. On such scales r²SCAN's binding energies of gases were off from measurements by -0.1 to +0.1 eV for Sn, -1.2 to -0.3 eV for Ti, -1.1 to -0.3 eV for Cr, +0.3 to +0.4 eV for Fe and +0.2 to +0.9 eV for Co (at most 0.3%), and no other element was tested. A distance between such a line and another element's has that error too, and shifts between like compounds should be surer. On the molecules by which we chose the PAW files, r²SCAN's shifts differed on average from those of all-electron PySCF, whose whole core relaxes, by 0.19 eV for Ta (6%; 3 molecules; 0.07 eV in the final-state part alone), 0.04 eV for N (1%; 8 molecules; 0.02 eV in the final-state part alone), 0.05 eV for C (1%; 10 molecules; 0.03 eV in the final-state part alone) and 0.34 eV for Ru (5%; 3 molecules; 0.07 eV in the final-state part alone). In tests on Al, Cu or Ru, a line moved by 0.02 eV on average and 0.07 at most with the holes twice as far apart, at the same coverage (6 holes, in PBEsol); by 0.01 eV on average and 0.02 at most with a finer k-mesh (6 holes, in PBEsol); by 0.04 eV on average and 0.14 at most with a cutoff of 600 eV and exact projectors (6 holes, in r²SCAN). At the top of a tall species the holes' distance moved one by 0.11 eV. No thicker slab of a metal was tested. No shift of a surface species from a free molecule was checked against measurements, and such a one also has the error of the face's vacuum level. The lines are for this coverage, and include the field of the species in the other cells. In three PBEsol tests outside metals, a quarter of the coverage moved a line by 0.14 to 0.37 eV, or 14 to 27% of the species' change to the vacuum level. A line also depends on its structure: bonds 0.02 Å shorter moved one molecule's Hf 4f by 0.22 eV.", "doubts_on_the_structure": ["Each line's atom is described by its bonds in the structure that was used."], "substrate": {"about": "Its own lines are of a hole in a supercell of 96 atoms of the bulk crystal, at the slab's calculated lattice. The scales' crystals have lattices of their own, so even a pure metal's line can differ a little from the one that sets its scale.", "binding_energy_eV": {"Ru 3d5/2": {"r²SCAN": 279.99, "RPBE": 280.0, "PBEsol": 279.99}}, "clean_face's_work_function_eV": {"r²SCAN": 5.05, "RPBE": 4.87, "PBEsol": 5.17}, "work_function_with_the_species_in_r²SCAN_eV": 2.84}, "lines": [{"line": "Ta 4f7/2", "atom": "Ta1", "which_is": "Ta in C8H24N4Ta, bonded to 4 N, and to 3 Ru of the surface", "atoms_like_it_with_itself": 1, "bond_lengths_ang": {"N": [2.08, 2.08, 2.09, 2.11], "surface Ru": [2.65, 2.69, 2.77]}, "height_over_the_clean_face's_outermost_heavy_atom_ang": 2.3, "binding_energy_eV": {"r²SCAN": 23.98, "RPBE": 23.76, "PBEsol": 23.66}, "shifts": [{"from": "free Ta(NMe2)5's Ta bonded to 5 N", "eV": {"r²SCAN": -0.35, "RPBE": -0.38, "PBEsol": -0.06}, "initial-state_part_in_r²SCAN_eV": 2.1, "final-state_part_in_r²SCAN_eV": -2.45}], "in_r²SCAN": {"bader_charge_without_and_with_the_hole_e": [2.11, 1.64], "species'_gain_of_bader_electrons_with_the_hole": 1.18, "correction_for_the_hole's_images_already_included_eV": 0.0}}, {"line": "N 1s", "atom": "N2", "which_is": "N in C2H6N, bonded to 2 C, and to 2 Ru of the surface", "atoms_like_it_with_itself": 1, "bond_lengths_ang": {"C": [1.44, 1.45], "surface Ru": [2.16, 2.17]}, "height_over_the_clean_face's_outermost_heavy_atom_ang": 1.8, "binding_energy_eV": {"r²SCAN": 398.58, "RPBE": 398.62, "PBEsol": 398.8}, "shifts": [{"from": "free Ta(NMe2)5's N bonded to 2 C and Ta (the mean of 5 such atoms, at 402.88 eV in r²SCAN, which lie from 402.74 to 403.32)", "eV": {"r²SCAN": 0.75, "RPBE": 0.66, "PBEsol": 0.92}, "initial-state_part_in_r²SCAN_eV": 3.12, "final-state_part_in_r²SCAN_eV": -2.37}], "in_r²SCAN": {"bader_charge_without_and_with_the_hole_e": [-1.12, -1.14], "species'_gain_of_bader_electrons_with_the_hole": 0.72, "correction_for_the_hole's_images_already_included_eV": 0.0}}, {"line": "C 1s", "atom": "C3", "which_is": "C in C2H6N, bonded to 3 H and N", "atoms_like_it_with_itself": 1, "bond_lengths_ang": {"H": [1.09, 1.1, 1.1], "N": [1.44]}, "height_over_the_clean_face's_outermost_heavy_atom_ang": 2.7, "binding_energy_eV": {"r²SCAN": 285.52, "RPBE": 285.45, "PBEsol": 285.42}, "shifts": [{"from": "free Ta(NMe2)5's C bonded to 3 H and N", "eV": {"r²SCAN": -0.1, "RPBE": -0.27, "PBEsol": -0.05}, "initial-state_part_in_r²SCAN_eV": 2.21, "final-state_part_in_r²SCAN_eV": -2.31}], "in_r²SCAN": {"bader_charge_without_and_with_the_hole_e": [0.37, -0.77], "species'_gain_of_bader_electrons_with_the_hole": 0.66, "correction_for_the_hole's_images_already_included_eV": -0.01}}, {"line": "C 1s", "atom": "C4", "which_is": "C in C2H6N, bonded to 3 H and N", "atoms_like_it_with_itself": 1, "bond_lengths_ang": {"H": [1.1, 1.1, 1.11], "N": [1.45]}, "height_over_the_clean_face's_outermost_heavy_atom_ang": 2.5, "binding_energy_eV": {"r²SCAN": 285.74, "RPBE": 285.66, "PBEsol": 285.65}, "shifts": [{"from": "free Ta(NMe2)5's C bonded to 3 H and N", "eV": {"r²SCAN": 0.12, "RPBE": -0.06, "PBEsol": 0.18}, "initial-state_part_in_r²SCAN_eV": 2.59, "final-state_part_in_r²SCAN_eV": -2.47}], "in_r²SCAN": {"bader_charge_without_and_with_the_hole_e": [0.42, -0.75], "species'_gain_of_bader_electrons_with_the_hole": 0.67, "correction_for_the_hole's_images_already_included_eV": -0.01}}, {"line": "N 1s", "atom": "N5", "which_is": "N in C8H24N4Ta, bonded to 2 C and Ta, and to Ru of the surface", "atoms_like_it_with_itself": 3, "bond_lengths_ang": {"C": [1.46, 1.47], "Ta": [2.11], "surface Ru": [2.2]}, "height_over_the_clean_face's_outermost_heavy_atom_ang": 2.4, "binding_energy_eV": {"r²SCAN": 399.06, "RPBE": 399.05, "PBEsol": 399.19}, "shifts": [{"from": "free Ta(NMe2)5's N bonded to 2 C and Ta (the mean of 5 such atoms, at 402.88 eV in r²SCAN, which lie from 402.74 to 403.32)", "eV": {"r²SCAN": 1.22, "RPBE": 1.09, "PBEsol": 1.31}, "initial-state_part_in_r²SCAN_eV": 3.38, "final-state_part_in_r²SCAN_eV": -2.16}], "in_r²SCAN": {"bader_charge_without_and_with_the_hole_e": [-1.18, -1.18], "species'_gain_of_bader_electrons_with_the_hole": 0.76, "range_of_the_like_atoms'_initial-state_shifts_from_this_one_eV": [-0.02, 0.04], "correction_for_the_hole's_images_already_included_eV": -0.01}}, {"line": "N 1s", "atom": "N6", "which_is": "N in C8H24N4Ta, bonded to 2 C and Ta", "atoms_like_it_with_itself": 1, "bond_lengths_ang": {"C": [1.44, 1.45], "Ta": [2.08]}, "height_over_the_clean_face's_outermost_heavy_atom_ang": 4.4, "doubt": "With a hole in every cell the work function is under 2 eV, so the species probably draws too many electrons. In one such test, putting the holes twice as far apart cut those by 30%, and the line by 0.11 eV. The hole draws much of an electron from the slab, although it lies over 4 Å above the surface. That state may be weak in a spectrum, whose main line would then lie higher.", "binding_energy_eV": {"r²SCAN": 398.23, "RPBE": 398.2, "PBEsol": 398.35}, "shifts": [{"from": "free Ta(NMe2)5's N bonded to 2 C and Ta (the mean of 5 such atoms, at 402.88 eV in r²SCAN, which lie from 402.74 to 403.32)", "eV": {"r²SCAN": 0.39, "RPBE": 0.24, "PBEsol": 0.47}, "initial-state_part_in_r²SCAN_eV": 2.04, "final-state_part_in_r²SCAN_eV": -1.65}], "in_r²SCAN": {"bader_charge_without_and_with_the_hole_e": [-1.25, -1.18], "species'_gain_of_bader_electrons_with_the_hole": 0.85, "correction_for_the_hole's_images_already_included_eV": -0.11}}, {"line": "C 1s", "atom": "C7", "which_is": "C in C8H24N4Ta, bonded to 3 H and N", "atoms_like_it_with_itself": 8, "bond_lengths_ang": {"H": [1.09, 1.1, 1.1], "N": [1.47]}, "height_over_the_clean_face's_outermost_heavy_atom_ang": 2.9, "binding_energy_eV": {"r²SCAN": 285.71, "RPBE": 285.63, "PBEsol": 285.57}, "shifts": [{"from": "free Ta(NMe2)5's C bonded to 3 H and N", "eV": {"r²SCAN": 0.08, "RPBE": -0.09, "PBEsol": 0.1}, "initial-state_part_in_r²SCAN_eV": 2.34, "final-state_part_in_r²SCAN_eV": -2.26}], "in_r²SCAN": {"bader_charge_without_and_with_the_hole_e": [0.25, -0.81], "species'_gain_of_bader_electrons_with_the_hole": 0.67, "range_of_the_like_atoms'_initial-state_shifts_from_this_one_eV": [-0.24, 0.25], "correction_for_the_hole's_images_already_included_eV": -0.01}}, {"line": "Ru 3d5/2", "atom": "Ru8", "which_is": "surface Ru bonded to 9 Ru, and to N and Ta of the species", "atoms_like_it_with_itself": 3, "bond_lengths_ang": {"Ru": "2.64 to 2.89", "species N": [2.21], "species Ta": [2.77]}, "height_over_the_clean_face's_outermost_heavy_atom_ang": 0.2, "binding_energy_eV": {"r²SCAN": 279.82, "RPBE": 279.82, "PBEsol": 279.84}, "shifts": [{"from": "the substrate's own line", "eV": {"r²SCAN": -0.17, "RPBE": -0.17, "PBEsol": -0.15}, "initial-state_part_in_r²SCAN_eV": -0.2, "final-state_part_in_r²SCAN_eV": 0.03}], "in_r²SCAN": {"bader_charge_without_and_with_the_hole_e": [-0.01, -0.27], "correction_for_the_hole's_images_already_included_eV": 0.0}}, {"line": "Ru 3d5/2", "atom": "Ru9", "which_is": "surface Ru bonded to H and 9 Ru", "atoms_like_it_with_itself": 1, "bond_lengths_ang": {"H": [2.04], "Ru": "2.51 to 2.71"}, "height_over_the_clean_face's_outermost_heavy_atom_ang": -0.1, "binding_energy_eV": {"r²SCAN": 279.65, "RPBE": 279.67, "PBEsol": 279.69}, "shifts": [{"from": "the substrate's own line", "eV": {"r²SCAN": -0.34, "RPBE": -0.33, "PBEsol": -0.3}, "initial-state_part_in_r²SCAN_eV": -0.31, "final-state_part_in_r²SCAN_eV": -0.03}], "in_r²SCAN": {"bader_charge_without_and_with_the_hole_e": [0.0, -0.28], "correction_for_the_hole's_images_already_included_eV": 0.0}}, {"line": "Ru 3d5/2", "atom": "Ru10", "which_is": "surface Ru bonded to 9 Ru, and to N of the species", "atoms_like_it_with_itself": 2, "bond_lengths_ang": {"Ru": "2.59 to 2.76", "species N": [2.16]}, "height_over_the_clean_face's_outermost_heavy_atom_ang": 0.0, "binding_energy_eV": {"r²SCAN": 279.81, "RPBE": 279.82, "PBEsol": 279.84}, "shifts": [{"from": "the substrate's own line", "eV": {"r²SCAN": -0.18, "RPBE": -0.17, "PBEsol": -0.15}, "initial-state_part_in_r²SCAN_eV": -0.14, "final-state_part_in_r²SCAN_eV": -0.04}], "in_r²SCAN": {"bader_charge_without_and_with_the_hole_e": [0.11, -0.18], "correction_for_the_hole's_images_already_included_eV": 0.0}}], "agreement_of_the_functionals": {"shifts_whose_sign_they_agree_on": 6, "shifts_whose_sign_they_disagree_on": 0, "other_shifts_within_0.1_eV_of_zero_in_one_or_more": 4, "their_mean_span": "0.18 eV, or 47% of the shifts' mean size"}, "clean_face's_top_atoms'_binding_energies_in_r²SCAN_eV": ["Ru bonded to 9 Ru, 0.0 Å deep: 279.65", "Ru bonded to 12 Ru, 2.0 Å deep: 280.16"], "structure": {"about": "In Å, with z along the outward normal. The atoms with lines are numbered, and the rest of the species and the slab's nearest atoms follow.", "cell_ang": [[10.788, 0.0, 0.0], [-5.394, 9.343, 0.0], [0.0, 0.0, 23.0]], "atoms": ["Ta1 0.00 0.00 0.00", "N2 5.07 2.96 -0.59", "C3 4.14 2.40 0.36", "C4 6.11 3.59 0.20", "N5 1.78 -1.12 0.05", "N6 0.02 -0.07 2.08", "C7 -1.85 -2.33 0.56", "Ru8 0.09 1.74 -2.15", "Ru9 6.88 4.01 -2.43", "Ru10 5.50 1.72 -2.31", "H 4.65 1.67 1.02", "H 3.69 3.18 0.99", "H 3.35 1.87 -0.18", "H 5.69 4.38 0.84", "H 6.93 4.07 -0.39", "H 6.60 2.85 0.85", "C 1.71 -2.55 0.36", "C 3.00 -0.59 0.66", "H 2.61 -3.07 -0.01", "H 0.85 -3.01 -0.13", "H 1.63 -2.72 1.45", "H 2.82 0.37 1.14", "H 3.81 -0.46 -0.08", "H 3.38 -1.27 1.43", "C 0.93 2.71 0.77", "N -0.16 2.08 0.03", "C -1.36 2.84 0.32", "H 1.80 2.07 0.78", "H 0.63 2.88 1.81", "H 1.22 3.67 0.30", "H -1.51 2.95 1.41", "H -2.25 2.37 -0.12", "H -1.28 3.86 -0.10", "N -1.84 -0.98 -0.02", "C -3.12 -0.38 0.37", "H -0.96 -2.89 0.29", "H -2.72 -2.89 0.18", "H -1.92 -2.26 1.66", "H -3.30 -0.51 1.44", "H -3.17 0.68 0.10", "H -3.96 -0.90 -0.16", "C -1.09 0.55 2.78", "C 0.89 -0.64 3.08", "H -1.81 0.99 2.10", "H -1.64 -0.18 3.40", "H -0.74 1.34 3.46", "H 0.36 -1.39 3.70", "H 1.76 -1.13 2.65", "H 1.26 0.13 3.78", "Ru 4.20 3.96 -2.30", "Ru -1.36 -0.75 -2.15", "Ru 1.51 -0.73 -2.10", "Ru -3.98 -0.69 -2.37", "Ru 2.78 1.65 -2.37", "Ru -1.22 4.03 -2.38", "Ru 4.15 -0.69 -2.37", "Ru 5.48 6.33 -2.38", "Ru 8.23 6.34 -2.39", "Ru 8.19 1.65 -2.39", "Ru 8.21 4.78 -4.41", "Ru 6.85 2.42 -4.42", "Ru 5.48 4.78 -4.42", "Ru -2.62 -3.05 -2.38", "Ru 4.15 2.44 -4.41", "Ru 5.50 0.10 -4.40", "Ru 1.45 4.01 -2.37", "Ru 1.45 2.42 -4.39", "Ru -1.24 2.42 -4.40", "Ru 0.10 0.10 -4.38", "Ru 0.10 6.32 -2.37"]}, "run_times": ["the ground state of a slab in VASP, in PBEsol and then RPBE and then r²SCAN (110 atoms): 2,527 s on 16 vCPUs (AMD EPYC).", "a core hole of a slab in VASP, in PBEsol and then RPBE and then r²SCAN, 10 runs (110 atoms): 1,248 to 3,211 s each on 16 vCPUs (AMD EPYC, Intel Xeon)."]}